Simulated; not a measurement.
{"formula": "Na2PdCl6", "space_group": "P2_1/c", "property": "electric field gradients and quadrupole couplings", "method": {"name": "r²SCAN", "program": "dft", "known_error": "In our tests on 74 crystals, 83 quadrupole couplings of various elements lay typically 10% from the measured ones, and within 25% four times in five, though small ones can be far off."}, "notes": ["The gradients are for atoms at rest. Vzz is the tensor's principal value of largest size. A coupling is the size of eQVzz/h, for the isotope's tabulated quadrupole moment Q (Stone, IAEA, INDC(NDS)-0833, 2021). A site's number counts its element's sites in the structure's order.", "The remaining notes are on the crystal's structure and ground state.", "In our tests on compounds of Rh, Ir, Pd, Pt or Au with oxygen or a halogen, the gap in r²SCAN was typically 30 to 50% narrower than HSE06's, which may itself be too wide."], "caution": "Some of these results are doubtful; see the notes after them.", "structure": {"cell": {"a": 6.515, "b": 6.824, "c": 11.304, "beta": 124.05}, "sites": [["Na", "4e", 0.2872, 0.0885, 0.7593], ["Pd", "2a", 0, 0, 0], ["Cl", "4e", 0.13, 0.0202, 0.2383], ["Cl", "4e", 0.2277, 0.7119, 0.0497], ["Cl", "4e", 0.343, 0.1854, 0.0533]], "relaxed_in": "r²SCAN", "starting_structure": "a calculated one from the Alexandria database"}, "values": {"sites": {"Na": {"Vzz_1e21_V_per_m2": 0.33, "asymmetry": 0.85, "isotope": "23Na", "quadrupole_coupling_size_MHz": 0.839, "highest_NQR_line_MHz": 0.467}, "Pd": {"Vzz_1e21_V_per_m2": null}, "Cl1": {"Vzz_1e21_V_per_m2": 26.6, "asymmetry": 0.11, "Vzz_axis": "towards a neighbouring Pd", "isotope": "35Cl", "quadrupole_coupling_size_MHz": 52.6, "highest_NQR_line_MHz": 26.4}, "Cl2": {"Vzz_1e21_V_per_m2": 26.9, "asymmetry": 0.05, "Vzz_axis": "towards a neighbouring Pd", "isotope": "35Cl", "quadrupole_coupling_size_MHz": 53.2, "highest_NQR_line_MHz": 26.6}, "Cl3": {"Vzz_1e21_V_per_m2": 26.0, "asymmetry": 0.03, "Vzz_axis": "towards a neighbouring Pd", "isotope": "35Cl", "quadrupole_coupling_size_MHz": 51.4, "highest_NQR_line_MHz": 25.7}}}, "ground_state": {"method": "r²SCAN", "program": "dft", "energy_above_hull_meV_per_atom": 0, "magnetic_order": "none"}, "notes_on_the_results": {"notes": ["In 10²¹ V/m², Vzz comes out as −0.57 (asymmetry 0.77) at Pd. That isn't given as a value, since it's what is left of large parts that cancel, on which our codes have disagreed.", "By Löwdin's projections, Cl1's p orbital along the axis of Vzz holds 1.52 electrons, and the two across it 1.96 each on average; Cl2's p orbital along the axis of Vzz holds 1.52 electrons, and the two across it 1.96 each on average; Cl3's p orbital along the axis of Vzz holds 1.52 electrons, and the two across it 1.96 each on average. These counts move charge from anions to cations, so they compare only between sites with like neighbours, and to about 0.03 electron. In our tests such counts followed large changes of a gradient, but not always those of about 10%.", "Where the asymmetry is near 1, Vzz's sign and axis say little."]}, "run_times": {"this_property": ["r²SCAN single point with electric field gradients (18 atoms, 96 k-points): 11 s on 16 vCPUs (Intel Xeon).", "r²SCAN single point (18 atoms, 96 k-points): 18 s on 16 vCPUs (Intel Xeon).", "Together these used 7.7 vCPU-minutes."]}}